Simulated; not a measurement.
{"formula": "Ba2Sr6Pd", "space_group": "Fm-3m", "property": "magnetic ground state among collinear orders", "method": {"name": "r²SCAN", "program": "dft", "known_error": "On metals with no moment on V to Ni or in an f shell in our tests, it told rightly whether a magnet has a net moment or is an antiferromagnet in 4 of 7, gave moments to 7 of 18 that have no magnetic order, and made weak magnets' moments several times too large. Its competing phases and elements may have used any of our builds. Put on one zero, their energies agreed within 0.13 meV per atom in nine of ten, but about one magnetic run in fifty ended in another state."}, "notes": ["The moments are spins alone, and a site's is that within a sphere whose radius is about 0.4 of its atom's shortest bond."], "caution": "Some of these results are doubtful; see the notes after them.", "structure": {"cell": {"a": 12.393}, "sites": [["Ba", "8c", 0.25, 0.25, 0.25], ["Sr", "24e", 0.2448, 0, 0], ["Pd", "4a", 0, 0, 0]], "relaxed_in": "r²SCAN", "starting_structure": "a calculated one from the Alexandria database"}, "values": {"magnetic_order": "ferromagnetic", "kind_of_order_is_decided_in_this_method": false, "net_moment_μB_per_formula_unit": 0.7, "magnetisation_T": 0.017, "site_moments_μB": {"Ba": 0.04}, "spin_polarisation_at_fermi_level_percent": -10, "list_of_orders": [{"order": "parallel spins", "energy_meV_per_magnetic_atom": 0}, {"order": "no moments", "energy_meV_per_magnetic_atom": 9.8}]}, "ground_state": {"method": "r²SCAN", "program": "dft", "energy_above_hull_meV_per_atom": 4}, "notes_on_the_results": {"notes": ["By their coarse meshes of k-points, the list's energies can be several meV off.", "The polarisation is averaged over about 0.1 eV, and is negative since it favours the minority spin.", "The magnetic order is undecided, since no order with opposed spins was tried. The values are for parallel spins. DFT often gives a metal weak moments that the real one lacks, so this one's may not be real.", "This is the lowest state found from two collinear starts. The list's distances and energies, per Ba, are from rougher runs with fewer k-points, on the structure relaxed from parallel spins. With the two compared states relaxed and with the full k-points, the best other state lies 15.6 meV per Ba higher. Most of the moment lies outside the spheres of the atoms that count as magnetic, so these energies aren't couplings between those atoms' spins."]}}